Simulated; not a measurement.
{"formula": "La3MnFeS7", "space_group": "P6_3", "property": "piezoelectric response", "method": {"name": "r²SCAN, from the Berry phases and stresses of strained cells, the Born charges and the vibrations at Γ, at 0 K, with those charges from Berry phases, and with the electronic permittivity in HSE06, in its magnetic order", "program": "dft", "known_error": "In our tests of r²SCAN on three crystals like wurtzite, d₃₃ was 2 to 20% from the measured one, and a soft crystal's coefficients, or those whose electrons' and atoms' parts largely cancel, can be much further off; none of those tests was on a magnet."}, "notes": ["Perturbation theory here doesn't take r²SCAN with spin, so the electronic permittivity, on which k² and g rest in part, is HSE06's. In our tests HSE06's electronic permittivity was 5% below the measured one in MnO, and 7 to 25% below PBEsol+U's in four oxides.", "The coefficients are the independent ones of one domain, in Voigt's notation, with x along a and y in the plane of a and b. e is for a held strain, and d for a free crystal. Both change sign in the inverted crystal.", "The remaining notes are on the crystal's structure and ground state.", "r²SCAN can choose the wrong magnetic order, or give one to a crystal that really has none."], "caution": "The crystal's structure or ground state is in some doubt; see the notes after the results.", "values": {"largest_longitudinal_e_C_per_m2": 1.55, "largest_longitudinal_d_pC_per_N": 43.0, "largest_shear_d_pC_per_N": 46.3, "size_of_hydrostatic_d_pC_per_N": 12.0, "largest_longitudinal_g_mV_m_per_N": 149, "largest_thickness_coupling_k2_percent": 13.8, "largest_shear_thickness_coupling_k2_percent": 14.9, "largest_clamped_film_e31f_C_per_m2": 1.31, "largest_harvesting_figure_GPa": 6.9, "e_C_per_m2": {"e14": 0.05, "e15": -0.2, "e31": -0.27, "e33": 1.55}, "d_pC_per_N": {"d14": 1.6, "d15": -5.9, "d31": -15.5, "d33": 43.0}, "elastic_constants_GPa": {"C11": 109, "C12": 38.6, "C13": 47.0, "C33": 69.8, "C44": 32.9}}, "structure": {"cell": {"a": 10.28, "c": 6}, "sites": [["La", "6c", 0.1396, 0.3755, 0], ["Mn", "2a", 0, 0, 0.2261], ["Fe", "2b", "1/3", "2/3", 0.5844], ["S", "2b", "1/3", "2/3", 0.2129], ["S", "6c", 0.0871, 0.2335, 0.4689], ["S", "6c", 0.1012, 0.5828, 0.7249]], "relaxed_in": "r²SCAN", "starting_structure": "a calculated one from the Materials Project"}, "ground_state": {"method": "r²SCAN", "program": "dft", "energy_above_hull_meV_per_atom": 0, "magnetic_order": "antiferromagnetic"}, "notes_on_the_results": {"notes": ["The longitudinal e is largest in size along c, at +1.55 C/m². Of that, +0.27 comes from the electrons with the atoms held, and +1.28 from the atoms' shifts, to which the vibration at 138 cm⁻¹ (51% S and 44% Mn, by kinetic energy) gives +0.77.", "A plate's most nearly longitudinal thickness vibration has a coupling k² of up to 13.8%, with the plate's normal along c. Along it, the static permittivity with the cell held is 24.2, and the stiffness against stretching is 70 GPa. A shear thickness vibration's k² is up to 14.9%, with the normal along any direction 33° from c. Its motion is along (x, y, z) = (0.75, 0.01, −0.67) if the normal lies between x and z, with an e of 0.84 C/m² in size and a stiffness at zero field of 20.7 GPa. The static permittivity along that normal is 21.9.", "In a film that its substrate holds in the plane, the transverse coefficient e₃₁,f, which is the charge on its faces for a stretch in the plane, is up to 1.31 C/m² in size, with the film's normal along c. With that normal, e₃₁,f is −1.31 C/m² for any stretch in the plane. Of the −1.31, −0.28 comes from the electrons with the atoms held, and −1.03 from the atoms' shifts, to which the vibration at 52 cm⁻¹ (76% La and 19% S, by kinetic energy) gives −0.54. The harvesting figure e₃₁,f²/ε is up to 6.9 GPa, with the normal along c, where the film's relative permittivity is 28.0.", "In size, the largest longitudinal d is 43.0 pC/N, along c. The largest voltage coefficient g of a plate with electrodes on its faces, which is d over the free crystal's permittivity, both along its normal, is 149 mV m/N, along c. The largest shear coefficient of any cut is 46.3 pC/N in size, with the field along any direction 34° from c, and the shear in a plane that contains the field. The hydrostatic coefficient, which is the polarisation that an equal pressure on all sides gives, is 12.0 pC/N in size. For a field along the polar axis, in whichever sense gives the larger result, the least of the three principal strain coefficients is −15.5 pC/N.", "For comparison, the crystal was relaxed again and calculated wholly in PBEsol, with a U of 3.5 eV on Fe and 3.9 eV on Mn. Its volume there is 4.0% smaller. Its gap on the k-mesh is then 1.25 eV. That gives a largest longitudinal e of 0.99 C/m² and d of 23.7 pC/N. That relaxation, and any run in PBEsol with phonons or Berry phases, count in this record's times, but not in its values.", "The remaining notes are on the crystal's structure and ground state.", "Without a U, the gap in r²SCAN of a compound with moments on an open d shell can be several times too narrow."]}, "run_times": {"this_property": ["r²SCAN finite-difference Γ-point phonons with their ground state (24 atoms, 45 k-points, spin-polarised): 19 min on 16 vCPUs (AMD EPYC).", "r²SCAN single point with Berry-phase polarisation, 30 runs (24 atoms, 96 k-points, spin-polarised): 37 s to 2.3 min each on 16 vCPUs, summing to 38 min.", "HSE06 single point (24 atoms, 36 k-points, spin-polarised): 2.5 min on 16 vCPUs (AMD EPYC).", "HSE06 DFPT permittivity and Born charges with their ground state (24 atoms, 36 k-points, further k-points of its own for the field's response, spin-polarised): 16 min on 32 vCPUs (AMD EPYC).", "PBEsol+U single point (24 atoms, 36 k-points, spin-polarised): 52 s on 4 vCPUs (AMD EPYC).", "PBEsol+U single point (24 atoms, 112 k-points, spin-polarised): 29 s on 16 vCPUs (AMD EPYC).", "PBEsol+U relaxation (24 atoms, 36 k-points, spin-polarised, 6 steps): 43 s on 16 vCPUs (AMD EPYC).", "PBEsol+U single point with band energies, 4 runs (24 atoms, 112 k-points, spin-polarised): from 49 s (bands at 20 k-points) to 57 s (bands at 32 k-points) on 16 vCPUs (AMD EPYC), summing to 3.5 min.", "PBEsol+U DFPT Γ-point phonons, permittivity and Born charges with their ground state (24 atoms, 54 k-points, further k-points of its own for the field's response, spin-polarised): 5.8 min on 16 vCPUs (AMD EPYC).", "PBEsol+U single point with Berry-phase polarisation, 5 runs (24 atoms, 96 k-points, spin-polarised): 25 to 77 s each on 16 vCPUs (AMD EPYC), summing to 3.8 min.", "Together these used 28 vCPU-hours."]}}